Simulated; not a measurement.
{"formula": "NiRhTaO6", "space_group": "P4_2nm", "property": "infrared spectrum", "method": {"name": "r²SCAN+U (U = 2.4 eV on Ni), from the harmonic vibrations at Γ and the Born charges, with those charges from Berry phases, and with the electronic permittivity in HSE06", "program": "dft", "known_error": "In our tests of r²SCAN on 200 measured infrared and Raman lines of 41 crystals, half of the frequencies were within 1.6% and nine in ten within 7%, soft ones worst, but no intensity was compared with a measurement; none of those tests was on a magnet."}, "notes": ["In our tests HSE06's electronic permittivity was 5% below the measured one in MnO, and 7 to 25% below PBEsol+U's in four oxides.", "By symmetry, the optical modes are 3B1 + 9B2, seen in Raman spectra alone; 8A1 + 14E, seen in both Raman and infrared spectra; and 3A2, seen in neither.", "Only a few kinds of bond are examined in naming a mode's motion, so it may also stretch others.", "The lines are at their harmonic, transverse frequencies. Stability away from Γ wasn't calculated. Intensities are areas, averaged over directions and for a mole of the formula as it's written. A relative one has the largest as 100, and is null where symmetry forbids the line. Brackets give the direction of the field that is absorbed. Only the main shares of the kinetic energy are given.", "The values leave out spin–orbit coupling.", "The remaining notes are on the crystal's structure and ground state.", "The magnetic orders were compared without spin–orbit coupling, which is strong on Rh, and can change which is lowest.", "r²SCAN+U can choose the wrong magnetic order, or give one to a crystal that really has none."], "caution": "The crystal's structure or ground state is in some doubt; see the notes after the results.", "structure": {"cell": {"a": 4.615, "c": 9.118}, "sites": [["Ni", "2a", 0, 0, 0], ["Rh", "2a", 0, 0, 0.3345], ["Ta", "2a", 0, 0, 0.6662], ["O", "4c", 0.1942, 0.1942, 0.5011], ["O", "4c", 0.1971, 0.1971, 0.1715], ["O", "4c", 0.207, 0.207, 0.8279]], "relaxed_in": "r²SCAN+U (U = 2.4 eV on Ni)", "starting_structure": "a calculated one from the Alexandria database"}, "values": {"infrared_active_lines": 22, "strongest_line_cm-1": 544, "its_intensity_km_per_mol": 4534, "total_intensity_km_per_mol": 18611, "highest_polar_longitudinal_frequency_cm-1": 819, "lines": [{"frequency_cm-1": 67, "symmetry": "E (⊥ c)", "relative_intensity": 4, "raman_active": true, "kinetic_energy": "Ta 80%"}, {"frequency_cm-1": 123, "symmetry": "B1", "relative_intensity": null, "raman_active": true, "kinetic_energy": "O 100%"}, {"frequency_cm-1": 133, "symmetry": "B2", "relative_intensity": null, "raman_active": true, "kinetic_energy": "Ta 76%"}, {"frequency_cm-1": 163, "symmetry": "E (⊥ c)", "relative_intensity": 12, "raman_active": true, "kinetic_energy": "Rh 27%, O 26%, Ni 24%"}, {"frequency_cm-1": 166, "symmetry": "A1 (∥ c)", "relative_intensity": 22, "raman_active": true, "kinetic_energy": "Ta 57%, O 21%"}, {"frequency_cm-1": 178, "symmetry": "E (⊥ c)", "relative_intensity": 20, "raman_active": true, "kinetic_energy": "Ni 31%, Ta 31%, Rh 20%"}, {"frequency_cm-1": 202, "symmetry": "B2", "relative_intensity": null, "raman_active": true, "kinetic_energy": "Rh 39%, Ni 23%, O 20%"}, {"frequency_cm-1": 209, "symmetry": "A2", "relative_intensity": null, "raman_active": false, "kinetic_energy": "O 100%"}, {"frequency_cm-1": 229, "symmetry": "E (⊥ c)", "relative_intensity": 2, "raman_active": true, "kinetic_energy": "Ni 51%, O 26%"}, {"frequency_cm-1": 254, "symmetry": "E (⊥ c)", "relative_intensity": 11, "raman_active": true, "kinetic_energy": "Ni 44%, O 41%"}, {"frequency_cm-1": 266, "symmetry": "B2", "relative_intensity": null, "raman_active": true, "kinetic_energy": "Ni 62%, Rh 26%"}, {"frequency_cm-1": 270, "symmetry": "A2", "relative_intensity": null, "raman_active": false, "kinetic_energy": "O 100%"}, {"frequency_cm-1": 282, "symmetry": "A1 (∥ c)", "relative_intensity": 1, "raman_active": true, "kinetic_energy": "Ni 74%, Rh 22%"}, {"frequency_cm-1": 293, "symmetry": "E (⊥ c)", "relative_intensity": 12, "raman_active": true, "kinetic_energy": "O 50%, Rh 26%, Ni 20%"}, {"frequency_cm-1": 319, "symmetry": "E (⊥ c)", "relative_intensity": 5, "raman_active": true, "kinetic_energy": "O 90%"}, {"frequency_cm-1": 327, "symmetry": "E (⊥ c)", "relative_intensity": 48, "raman_active": true, "kinetic_energy": "O 62%, Rh 29%"}, {"frequency_cm-1": 339, "symmetry": "B1", "relative_intensity": null, "raman_active": true, "kinetic_energy": "O 100%"}, {"frequency_cm-1": 395, "symmetry": "B1", "relative_intensity": null, "raman_active": true, "kinetic_energy": "O 100%"}, {"frequency_cm-1": 409, "symmetry": "A2", "relative_intensity": null, "raman_active": false, "kinetic_energy": "O 100%"}, {"frequency_cm-1": 426, "symmetry": "E (⊥ c)", "relative_intensity": 0, "raman_active": true, "kinetic_energy": "O 89%"}, {"frequency_cm-1": 426, "symmetry": "A1 (∥ c)", "relative_intensity": 71, "raman_active": true, "kinetic_energy": "O 66%, Rh 31%"}, {"frequency_cm-1": 444, "symmetry": "E (⊥ c)", "relative_intensity": 0, "raman_active": true, "kinetic_energy": "O 96%"}, {"frequency_cm-1": 461, "symmetry": "B2", "relative_intensity": null, "raman_active": true, "kinetic_energy": "O 98%"}, {"frequency_cm-1": 465, "symmetry": "E (⊥ c)", "relative_intensity": 9, "raman_active": true, "kinetic_energy": "O 91%", "motion": "stretches Rh–O"}, {"frequency_cm-1": 473, "symmetry": "A1 (∥ c)", "relative_intensity": 8, "raman_active": true, "kinetic_energy": "O 91%"}, {"frequency_cm-1": 493, "symmetry": "B2", "relative_intensity": null, "raman_active": true, "kinetic_energy": "O 89%"}, {"frequency_cm-1": 539, "symmetry": "A1 (∥ c)", "relative_intensity": 12, "raman_active": true, "kinetic_energy": "O 99%", "motion": "stretches Rh–O"}, {"frequency_cm-1": 544, "symmetry": "E (⊥ c)", "relative_intensity": 100, "raman_active": true, "kinetic_energy": "O 94%", "motion": "stretches Rh–O"}, {"frequency_cm-1": 582, "symmetry": "E (⊥ c)", "relative_intensity": 60, "raman_active": true, "kinetic_energy": "O 99%", "motion": "stretches Rh–O and Ta–O"}, {"frequency_cm-1": 583, "symmetry": "B2", "relative_intensity": null, "raman_active": true, "kinetic_energy": "O 98%", "motion": "stretches Rh–O and Ta–O"}, {"frequency_cm-1": 620, "symmetry": "B2", "relative_intensity": null, "raman_active": true, "kinetic_energy": "O 88%", "motion": "stretches Rh–O"}, {"frequency_cm-1": 620, "symmetry": "A1 (∥ c)", "relative_intensity": 0, "raman_active": true, "kinetic_energy": "O 100%", "motion": "stretches Rh–O and Ta–O"}, {"frequency_cm-1": 629, "symmetry": "E (⊥ c)", "relative_intensity": 0, "raman_active": true, "kinetic_energy": "O 92%", "motion": "stretches Ta–O"}, {"frequency_cm-1": 631, "symmetry": "A1 (∥ c)", "relative_intensity": 9, "raman_active": true, "kinetic_energy": "O 98%", "motion": "stretches Ta–O"}, {"frequency_cm-1": 660, "symmetry": "B2", "relative_intensity": null, "raman_active": true, "kinetic_energy": "O 93%", "motion": "stretches Ta–O"}, {"frequency_cm-1": 811, "symmetry": "A1 (∥ c)", "relative_intensity": 2, "raman_active": true, "kinetic_energy": "O 100%", "motion": "stretches Ta–O"}, {"frequency_cm-1": 819, "symmetry": "B2", "relative_intensity": null, "raman_active": true, "kinetic_energy": "O 98%", "motion": "stretches Ta–O and Rh–O"}]}, "ground_state": {"method": "r²SCAN+U", "program": "dft", "energy_above_hull_meV_per_atom": 77, "magnetic_order": "antiferromagnetic"}, "notes_on_the_results": {"notes": ["The Born charges, as means over directions and each element's atoms, are 2.09 for Ni, 7.40 for Rh, 9.39 for Ta and −3.15 for O. A line's dipole needn't follow from the mean Born charges, since their principal values run from 4.89 to 10.02 for Rh and from −7.03 to −1.36 for O.", "The remaining notes are on the crystal's structure and ground state.", "The crystal has moments on Rh, which has no U, and in our tests on such compounds the gap in r²SCAN+U was typically a third of HSE06's."]}, "run_times": {"this_property": ["r²SCAN+U finite-difference Γ-point phonons with their ground state (36 atoms, 100 k-points, spin-polarised): 47 min on 16 vCPUs (Intel Xeon).", "r²SCAN+U single point with Berry-phase polarisation, 22 runs (36 atoms, 6×6×6 k-mesh, spin-polarised): 54 s to 5.7 min each on 16 vCPUs, summing to 61 min.", "HSE06 single point (36 atoms, 32 k-points, spin-polarised): 5.4 min on 16 vCPUs (AMD EPYC).", "HSE06 DFPT permittivity and Born charges with their ground state (36 atoms, 32 k-points, further k-points of its own for the field's response, spin-polarised): 22 min on 32 vCPUs (Intel Xeon).", "Together these used 42 vCPU-hours."]}}